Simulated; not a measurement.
{"formula": "La6Sb2AsTe3", "space_group": "C2/m", "property": "relaxed structure and formation energy", "method": {"name": "r²SCAN+rVV10", "program": "dft"}, "notes": ["A learned potential took the relaxation's first steps, and DFT finished it. No distortion of lower symmetry was looked for, except any that an order of spins or orbitals brings, so the crystal may be unstable against one.", "The values with spin–orbit coupling rest on a further run, with no atom moved. All the others leave it out.", "The hull is built from a list of measured and predicted phases of these elements, in the same method. Most of those were relaxed by a learned potential and then loosely by DFT, which in a few left the potential's cell as it was.", "The states at the Fermi level are averaged over about 0.1 eV.", "A label such as La1 counts that element's sites, in the structure's order.", "The formation energy is relative to double hcp La, rhombohedral Sb, grey As and trigonal Te.", "Our list of phases has no other structure of this formula, so none was compared."], "values": {"formation_energy_eV_per_atom": -1.778, "energy_above_hull_meV_per_atom": 7, "cohesive_energy_eV_per_atom": 5.24, "band_gap_eV": 0.0, "states_at_fermi_level_per_eV_per_atom": 0.43, "unenhanced_sommerfeld_coefficient_mJ_per_K2_per_mol_of_atoms": 1.02, "density_g_per_cm3": 6.36, "volume_Å3_per_atom": 33.4, "magnetic_order": "none", "formation_energy_with_spin_orbit_eV_per_atom": -1.777, "band_gap_with_spin_orbit_eV": 0.0, "states_at_fermi_level_with_spin_orbit_per_eV_per_atom": 0.43, "dimensions_of_bonding": 3, "is_polar": false, "nearest_neighbours_Å": {"La–As": 3.05, "La–Sb": 3.19, "La–Te": 3.24}, "neighbours": {"La1": "1 As at 3.05 Å, 2 Sb at 3.19 Å and 3 Te (2 at 3.26 and 1 at 3.34 Å) [LaAsTe₃, with angles of 86, 88, 94 and 179°]", "La2": "3 Sb (2 at 3.19 and 1 at 3.21 Å) and 3 Te (1 at 3.24 and 2 at 3.25 Å)", "La3": "2 As at 3.09 Å, 1 Sb at 3.20 Å and 3 Te (1 at 3.28 and 2 at 3.36 Å)", "Sb": "6 La (4 at 3.19, 1 at 3.20 and 1 at 3.21 Å) [octahedron, angles 85 to 93°]", "As": "6 La (2 at 3.05 and 4 at 3.09 Å) [AsLa₆ octahedron, angles 85 to 95°]", "Te1": "6 La (2 at 3.24 and 4 at 3.36 Å) [TeLa₆ octahedron, angles 85 to 95°]", "Te2": "6 La at 3.25 to 3.34 Å [TeLa₆ octahedron, angles 84 to 94°]"}, "lowest_mixture_of_other_formulas": [{"formula": "La2SbTe", "space_group": "R-3m", "share_of_atoms": 0.667, "formation_energy_eV_per_atom": -1.725, "structure_is_by_analogy": true}, {"formula": "La2AsTe", "space_group": "R-3m", "share_of_atoms": 0.333, "formation_energy_eV_per_atom": -1.906, "structure_is_from": "Alexandria"}], "energy_above_that_mixture_meV_per_atom": 7}, "structure": {"cell": {"a": 19.877, "b": 4.542, "c": 9.137, "beta": 103.63}, "sites": [["La", "4i", 0.158, 0, 0.0833], ["La", "4i", 0.1679, 0, 0.5788], ["La", "4i", 0.4995, 0, 0.7702], ["Sb", "4i", 0.334, 0, 0.6674], ["As", "2a", 0, 0, 0], ["Te", "2c", 0, 0, 0.5], ["Te", "4i", 0.3308, 0, 0.1655]], "relaxed_in": "r²SCAN+rVV10", "before_relaxation": {"source": "a calculated one from the Alexandria database", "space_group": "C2/m", "cell": {"a": 19.944, "b": 4.551, "c": 9.158, "beta": 103.62}, "sites": [["La", "4i", 0.1579, 0, 0.0828], ["La", "4i", 0.1676, 0, 0.5793], ["La", "4i", 0.4995, 0, 0.7702], ["Sb", "4i", 0.3338, 0, 0.6671], ["As", "2a", 0, 0, 0], ["Te", "2c", 0, 0, 0.5], ["Te", "4i", 0.3308, 0, 0.1653]]}}, "notes_on_the_results": {"notes": ["Through its 1 As and 3 Te, La1 shares edges with 5 La, and corners with 10 La (La–As/Te–La 88 to 180°). Through its 3 Te, La2 shares edges with 3 La, and corners with 9 La (La–Te–La 89 to 180°). Through its 2 As and 3 Te, La3 shares edges with 8 La, and corners with 9 La (La–As/Te–La 89 to 180°). That count leaves out Sb.", "No lower state came from starting with parallel spins."], "on_the_method": {"known_error": "On compounds with a large volume per atom in our tests, it missed measured formation enthalpies by 0.06 eV per atom and volumes by 1.7% on average. Its competing phases and elements may have used any of our builds. Put on one zero, their energies agreed within 0.13 meV per atom in nine of ten, but about one magnetic run in fifty ended in another state."}}, "run_times": {"relaxation_and_ground_state": ["The learned potential PET-MAD, first guess at the structure, which DFT may not use (12 atoms): 10 s on 4 vCPUs (AMD EPYC).", "r²SCAN+rVV10 single point (12 atoms, 24 k-points, spin-polarised): 29 s on 4 vCPUs (AMD EPYC).", "r²SCAN+rVV10 single point, 4 runs (12 atoms): from 6 s (96 k-points, light settings) to 19 s (240 k-points) on 16 vCPUs (AMD EPYC), summing to 57 s.", "r²SCAN+rVV10 relaxation (12 atoms, 96 k-points, 4 steps): 20 s on 16 vCPUs (AMD EPYC).", "r²SCAN+rVV10 single point with band energies (12 atoms, 135 k-points, bands at 196 k-points): 28 s on 16 vCPUs (AMD EPYC).", "r²SCAN+rVV10 single point with density of states (12 atoms, 80 k-points, 640-point k-mesh for the density of states): 30 s on 16 vCPUs (AMD EPYC).", "r²SCAN+rVV10+SOC single point with density of states (12 atoms, 80 k-points, 640-point k-mesh for the density of states): 2.0 min on 16 vCPUs (AMD EPYC).", "Together these used 71 vCPU-minutes."]}}